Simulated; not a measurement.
{"formula": "Ca2FeOsO6", "space_group": "P2_1/c", "property": "a calculation that gave no result", "of": {"calculation": "magnetocrystalline anisotropy", "settings": {"functional": "r2SCAN", "self-consistent": false}}, "method": {"name": "magnetocrystalline anisotropy, for the crystal as relaxed in r²SCAN+U (U = 2.5 eV on Fe)", "program": "dft"}, "notes": ["The remaining notes are on the crystal's structure and ground state.", "With spin–orbit coupling a gap in r²SCAN+U is usually too narrow, so it needn't be nearer the real one than the gap without.", "The magnetic orders were compared without spin–orbit coupling, which is strong on Os, and can change which is lowest.", "r²SCAN+U can choose the wrong magnetic order, or give one to a crystal that really has none."], "caution": "The crystal's structure or ground state is in some doubt; see the notes after the results.", "structure": {"cell": {"a": 5.372, "b": 5.528, "c": 9.359, "beta": 125.01}, "sites": [["Ca", "4e", 0.2366, 0.0534, 0.7493], ["Fe", "2a", 0, 0, 0], ["Os", "2d", 0.5, 0, 0.5], ["O", "4e", 0.16, 0.2005, 0.4539], ["O", "4e", 0.2557, 0.7085, 0.4522], ["O", "4e", 0.3439, 0.0265, 0.2536]], "relaxed_in": "r²SCAN+U (U = 2.5 eV on Fe)", "starting_structure": "a calculated one from the Materials Project"}, "ground_state": {"method": "r²SCAN+U", "program": "dft", "energy_above_hull_meV_per_atom": 0, "magnetic_order": "ferrimagnetic"}, "notes_on_the_results": {"notes": ["The anisotropy is not settled, since the spins' response to spin–orbit coupling comes out unstable. An unstable response may be the method's fault, or the calculated collinear order may be no minimum.", "The remaining notes are on the crystal's structure and ground state.", "The crystal has moments on Os, which has no U, and in our tests on such compounds the gap in r²SCAN+U was typically a third of HSE06's."]}, "run_times": {"this_calculation": ["r²SCAN single point with force-theorem magnetic anisotropy, stopped by an error, 3 runs (20 atoms, 54 k-points, spin-polarised): 31 to 63 s each on 16 vCPUs (AMD EPYC), summing to 2.1 min."]}}